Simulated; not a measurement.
{"formula": "C12H10CdCl2N6S2", "space_group": "P2/c", "property": "band gap under pressure", "method": {"name": "r²SCAN+rVV10, from cells of slightly less and more volume with the shape and atoms relaxed, at 0 K", "program": "dft", "known_error": "In our tests of r²SCAN on nine mostly stiff crystals without moments, the gap's dE/d ln V was on average 1.0 eV from the measured one and its dE/dP 7 meV per GPa, though a soft crystal's error per GPa can be many times that."}, "caution": "Some of these results are doubtful; see the notes after them.", "values": {"gap_slope_with_pressure_meV_per_GPa": null, "gap_slope_with_log_volume_eV": null, "least_direct_gap_slope_with_log_volume_eV": null, "hydrostatic_bulk_modulus_GPa": null}, "structure": {"cell": {"a": 14.583, "b": 3.846, "c": 16.332, "beta": 116.4}, "sites": [["Cd", "2e", 0, 0.0154, 0.25], ["C", "4g", 0.1878, 0.0919, 0.597], ["C", "4g", 0.25, 0.1785, 0.3407], ["C", "4g", 0.277, 0.1765, 0.6725], ["C", "4g", 0.2807, 0.153, 0.0238], ["C", "4g", 0.3703, 0.0913, 0.6727], ["C", "4g", 0.3723, -0.0729, 0.597], ["N", "4g", 0.1675, 0.0537, 0.3056], ["N", "4g", 0.1924, 0.0694, 0.0258], ["N", "4g", 0.4597, 0.1379, 0.7549], ["H", "4g", 0.1125, 0.1457, 0.5919], ["H", "4g", 0.1255, 0.1483, 0.9709], ["H", "4g", 0.2754, 0.3, 0.7315], ["H", "4g", 0.2753, 0.2859, 0.9634], ["H", "4g", 0.4442, -0.1428, 0.5968], ["S", "4g", 0.3643, 0.337, 0.3901], ["Cl", "4g", 0.0125, 0.4755, 0.8729]], "relaxed_in": "r²SCAN+rVV10", "starting_structure": "a measured one from the Crystallography Open Database"}, "ground_state": {"method": "r²SCAN+rVV10", "program": "dft", "energy_above_hull_meV_per_atom": 295, "band_gap_eV": 0.47, "magnetic_order": "none"}, "notes_on_the_results": {"notes": ["Under pressure the cell's shape doesn't follow smoothly, so the numbers that follow may be far off, and don't count as results. With 2% less and more volume (steps of 0.02 in ln V), and the shape and atoms relaxed, the pressure changes by +0.30 and −0.25 GPa, which is a bulk modulus of 13.7 GPa. Each 1% of volume changes a by 0.21%, b by 0.48% and c by 0.30%, and the angles too. The r²SCAN+rVV10 gap changes by −11 meV when squeezed and by +6 meV when stretched, so dE/d ln V is 0.43 eV and dE/dP is −31.7 meV per GPa. The least direct gap changes by −13 meV when squeezed and by +8 meV when stretched, so its dE/d ln V is 0.51 eV and its dE/dP is −37.4 meV per GPa.", "Its elastic constants didn't settle whether the structure is mechanically stable, and these results are for it with its symmetry kept.", "The remaining notes are on the crystal's structure and ground state.", "The crystal's relaxation moved far from the starting structure.", "In r²SCAN+rVV10, a gap as narrow as this crystal's is often half the real one, or less."]}, "run_times": {"this_property": ["r²SCAN+rVV10 relaxation in a fixed cell, 9 runs (66 atoms, 56 k-points): from 24 s (1 step) to 1.8 min (11 steps) on 16 vCPUs (AMD EPYC), summing to 11 min.", "r²SCAN+rVV10 single point with band energies, 3 runs (66 atoms, 32 k-points, bands at 37 k-points): 20 to 34 s each on 16 vCPUs, summing to 76 s.", "Together these used 3.3 vCPU-hours."]}}